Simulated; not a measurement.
{"formula": "NaGdTiO4", "space_group": "P4/nmm", "property": "phonon spectrum", "method": {"name": "harmonic phonons by finite displacements in r²SCAN", "program": "Our DFT code for the forces and phonopy 4.13 for the interpolation, with our own scripts for the force constants and sums", "known_error": "In our tests of r²SCAN, 11 of 136 crystals with a measured structure had an imaginary mode, and in 7 crystals whose lowest mode was at 20i to 73i cm⁻¹, VASP's lay within 9 cm⁻¹ of it."}, "notes": ["The force constants are from frozen waves at 6 distinct wavevectors, on a superlattice that is at least 7 Å across.", "The LO–TO splitting is from Born charges and ε∞ found by perturbation theory in our DFT code with PBEsol, on the crystal as relaxed in PBEsol, so the longitudinal modes and the highest frequency are less sure than the rest.", "The optical frequencies at Γ are without the shift of the longitudinal modes.", "The zone's boundary is listed only where a wave doubles the cell.", "The dispersion's lines are in the reciprocal axes of the conventional cell, and run from Γ up to the wave that doubles the primitive cell. A point with * is interpolated, which is least sure for the lowest branches, and can make a real mode imaginary. At ζ = 0 the longitudinal modes have their shift for that direction. On a superlattice under 10 Å across, a low mode with * can be off by half or more, as one was in our test of HfVGe.", "A negative frequency is an imaginary one.", "The remaining notes are on the crystal's structure and ground state.", "A real form can lie above another if it is made at high pressure or temperature. DFT can also misrank two forms, as r²SCAN puts rutile above anatase, and hcp Co above bcc.", "The gap in r²SCAN is typically 20 to 30% too narrow, by our tests.", "r²SCAN can choose the wrong magnetic order, or give one to a crystal that really has none."], "caution": "Some of these results are doubtful; see the notes after them.", "structure": {"origin_choice": 2, "cell": {"a": 3.7, "c": 12.826}, "sites": [["Na", "2c", 0.25, 0.25, 0.0828], ["Gd", "2c", 0.25, 0.25, 0.3939], ["Ti", "2c", 0.25, 0.25, 0.7678], ["O", "2c", 0.25, 0.25, 0.5672], ["O", "2c", 0.25, 0.25, 0.9044], ["O", "4f", 0.75, 0.25, 0.2709]], "relaxed_in": "r²SCAN", "starting_structure": "a calculated one from the Materials Project"}, "values": {"has_imaginary_modes": true, "most_imaginary_frequency_cm-1": -116, "most_imaginary_at": "M", "highest_frequency_cm-1": 907, "optical_frequencies_at_gamma_cm-1": [51, 51, 76, 76, 103, 103, 118, 118, 140, 140, 148, 150, 170, 170, 220, 224, 235, 235, 239, 245, 245, 280, 280, 305, 307, 326, 326, 329, 329, 464, 480, 533, 560, 650, 650, 650, 650, 823, 899], "highest_longitudinal_frequency_at_gamma_cm-1": 902, "frequencies_at_zone_boundary_cm-1": {"M": [-116, -116, 49, 49, 104, 104, 137, 137, 141, 141, 148, 148, 154, 154, 177, 177, 195, 195, 206, 206, 252, 252, 308, 308, 369, 369, 388, 388, 444, 444, 478, 478, 481, 481, 545, 545, 565, 565, 769, 769, 872, 872], "A": [-111, -111, 34, 34, 104, 104, 136, 136, 141, 141, 148, 148, 165, 165, 166, 166, 176, 176, 228, 228, 253, 253, 301, 301, 377, 377, 382, 382, 443, 443, 480, 480, 480, 480, 546, 546, 565, 565, 769, 769, 872, 872], "Z": [29, 29, 45, 45, 55, 82, 82, 92, 92, 105, 123, 123, 132, 132, 179, 179, 204, 205, 224, 224, 229, 255, 255, 269, 278, 278, 305, 307, 327, 327, 328, 328, 464, 530, 538, 606, 650, 650, 650, 650, 899, 907], "R": [80, 80, 102, 102, 106, 106, 111, 111, 130, 130, 140, 140, 145, 145, 208, 208, 228, 228, 233, 233, 273, 273, 274, 274, 342, 342, 375, 375, 396, 396, 421, 421, 473, 473, 555, 555, 622, 622, 765, 765, 829, 829], "X": [81, 81, 87, 87, 106, 106, 114, 114, 139, 139, 145, 145, 161, 161, 180, 180, 232, 232, 233, 233, 274, 274, 282, 282, 339, 339, 375, 375, 396, 396, 418, 418, 476, 476, 554, 554, 622, 622, 765, 765, 829, 829]}, "dispersion_cm-1": {"(ζ, 0, 0)": {"ζ = 0": [0, 0, 0, 51, 51, 76, 78, 103, 118, 118, 140, 140, 148, 150, 155, 170, 189, 220, 224, 235, 235, 239, 245, 245, 280, 280, 305, 307, 326, 329, 329, 464, 472, 480, 533, 560, 650, 650, 650, 785, 823, 899], "ζ = 1/24*": [-4, 13, 26, 52, 54, 77, 79, 104, 118, 119, 138, 140, 143, 156, 163, 170, 187, 216, 220, 236, 238, 241, 246, 249, 280, 281, 306, 310, 327, 330, 333, 461, 475, 478, 532, 560, 649, 650, 654, 785, 824, 897], "ζ = 1/4*": [64, 69, 72, 76, 89, 91, 117, 117, 130, 130, 144, 145, 148, 148, 173, 188, 210, 213, 229, 244, 252, 261, 262, 281, 311, 320, 328, 351, 356, 358, 391, 439, 464, 494, 517, 546, 638, 638, 718, 784, 831, 860], "ζ = 1/2": [81, 81, 87, 87, 106, 106, 114, 114, 139, 139, 145, 145, 161, 161, 180, 180, 232, 232, 233, 233, 274, 274, 282, 282, 339, 339, 375, 375, 396, 396, 418, 418, 476, 476, 554, 554, 622, 622, 765, 765, 829, 829]}, "(ζ, ζ, 0)": {"ζ = 0": [0, 0, 0, 51, 51, 76, 78, 103, 118, 118, 140, 140, 148, 150, 155, 170, 189, 220, 224, 235, 235, 239, 245, 245, 280, 280, 305, 307, 326, 329, 329, 464, 472, 480, 533, 560, 650, 650, 650, 785, 823, 899], "ζ = 1/4*": [-33, 41, 63, 84, 95, 101, 118, 121, 136, 138, 147, 151, 166, 167, 177, 191, 210, 221, 237, 243, 259, 261, 283, 283, 342, 356, 359, 369, 382, 386, 389, 434, 474, 481, 530, 539, 607, 607, 749, 794, 845, 853], "ζ = 1/2": [-116, -116, 49, 49, 104, 104, 137, 137, 141, 141, 148, 148, 154, 154, 177, 177, 195, 195, 206, 206, 252, 252, 308, 308, 369, 369, 388, 388, 444, 444, 478, 478, 481, 481, 545, 545, 565, 565, 769, 769, 872, 872]}, "(0, 0, ζ)": {"ζ = 0": [0, 0, 0, 51, 51, 76, 76, 103, 103, 118, 118, 140, 140, 148, 159, 170, 170, 220, 235, 235, 239, 245, 245, 264, 280, 280, 305, 307, 326, 326, 329, 329, 464, 531, 533, 600, 650, 650, 650, 650, 899, 902], "ζ = 1/4*": [19, 19, 35, 49, 49, 78, 78, 98, 98, 121, 121, 123, 136, 136, 175, 175, 182, 218, 229, 229, 233, 251, 251, 267, 279, 279, 305, 307, 326, 326, 329, 329, 464, 530, 536, 603, 650, 650, 650, 650, 899, 904], "ζ = 1/2": [29, 29, 45, 45, 55, 82, 82, 92, 92, 105, 123, 123, 132, 132, 179, 179, 204, 205, 224, 224, 229, 255, 255, 269, 278, 278, 305, 307, 327, 327, 328, 328, 464, 530, 538, 606, 650, 650, 650, 650, 899, 907]}}, "density_of_states": {"bin_width_cm-1": 50, "percent_of_modes": [2, 8, 16, 11, 10, 9, 6, 7, 5, 5, 4, 3, 3, 0, 1, 4, 2, 2, 0], "percent_imaginary": 1.4}, "mean_frequency_cm-1": null, "zero_point_energy_meV_per_atom": null, "vibrational_entropy_J_per_K_mol_atoms": null, "isochoric_heat_capacity_J_per_K_mol_atoms": null}, "ground_state": {"method": "r²SCAN", "program": "our DFT code", "energy_above_hull_meV_per_atom": 21, "magnetic_order": "antiferromagnetic"}, "notes_on_the_results": {"notes": ["There are imaginary modes at 2 of the 6 wavevectors that were calculated. The lowest calculated mode is 116i cm⁻¹ at M. It has 71% of its kinetic energy on O and 28% on Gd, and moves the atoms mostly perpendicular to c. O moves furthest. So the crystal would distort at 0 K, unless zero-point motion prevents it. Heat can make such a structure stable, which harmonic phonons can't show.", "The sums over the modes don't count as values, since they need every mode to be real. With every imaginary mode, which is 1.4% of all, taken as a real one of the same size, the sums over the zone give a mean frequency of 319 cm⁻¹, a zero-point energy of 59.4 meV per atom, and at 298 K an entropy of 23.6 and a heat capacity of 19.9 J/(K·mol of atoms). The lowest gap in the spectrum runs from 795 to 823 cm⁻¹.", "The forces are those of its calculated antiferromagnetic order at 0 K.", "The remaining notes are on the crystal's structure and ground state.", "Another structure of this formula, one from the Materials Project in space group Pbcm, lies 7 meV per atom below the crystal."]}, "run_times": {"this_property": ["Our DFT code, r²SCAN single point (14 atoms, 128 k-points, spin-polarised): 31 s on 4 vCPUs (AMD EPYC).", "Our DFT code, r²SCAN single point, 40 runs (spin-polarised): from 17 s (14 atoms, 128 k-points) to 1.7 min (28 atoms, 64 k-points) on 16 vCPUs (AMD EPYC), summing to 28 min.", "Our DFT code, PBEsol single point, 2 runs (14 atoms, spin-polarised): 12 s (50 k-points) and 22 s (196 k-points) on 4 vCPUs.", "Our DFT code, PBEsol relaxation (14 atoms, 50 k-points, spin-polarised, 7 steps): 23 s on 4 vCPUs (AMD EPYC).", "Our DFT code, PBEsol single point with band energies, 2 runs (14 atoms, 196 k-points, spin-polarised): 23 s (bands at 12 k-points) and 30 s (bands at 45 k-points) on 4 vCPUs (AMD EPYC).", "Our DFT code, PBEsol DFPT permittivity and Born charges with their ground state (14 atoms, 100 k-points, further k-points of its own for the field's response, spin-polarised): 45 s on 16 vCPUs (AMD EPYC).", "phonopy, phonon spectrum and thermal properties from given force constants (14 atoms): 2 s on 4 vCPUs (AMD EPYC).", "phonopy, phonon density of states from given force constants (14 atoms): 2 s on 4 vCPUs (AMD EPYC).", "phonopy, phonon dispersion from given force constants (14 atoms): 2 s on 4 vCPUs (AMD EPYC).", "Together these used 7.7 vCPU-hours."]}}